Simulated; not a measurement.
{"formula": "SiS2", "space_group": "P2_1/c", "property": "pair of antisites", "of": {"defect": "S and Si on each other's sites", "ends_as": "another defect, in which an exchanged atom lies far from the site that it was given", "charge": 0}, "method": {"name": "r²SCAN supercell, relaxed in a fixed cell", "program": "dft", "known_error": "It wasn't checked against measurement; in our tests larger cells changed it by up to 0.52 eV, and may change it by more where the two atoms aren't neighbours or leave their sites."}, "notes": ["Two nearby atoms of unlike elements, from among S and Si, were exchanged in a supercell of 72 atoms that repeats every 10.5 Å, and all atoms were relaxed in the fixed cell.", "Only the neutral defect was calculated, though in a crystal with a gap a charged one may cost less.", "An element's sites are numbered in the order in which the structure lists them.", "The remaining notes are on the crystal's structure and ground state.", "The gap in r²SCAN is typically 20 to 30% too narrow, by our tests."], "caution": "The crystal's structure or ground state is in some doubt; see the notes after the results.", "values": {"energy_to_exchange_two_nearby_atoms_eV": 4.82}, "structure": {"cell": {"a": 7.39, "b": 7.52, "c": 15.081, "beta": 101.89}, "sites": [["Si", "4e", 0.0591, 0.1406, 0.3365], ["Si", "4e", 0.1966, 0.1294, 0.6645], ["Si", "4e", 0.3653, 0.1295, 0.0009], ["S", "4e", 0.0863, 0.611, 0.9036], ["S", "4e", 0.0894, 0.1276, 0.921], ["S", "4e", 0.2242, 0.6228, 0.2308], ["S", "4e", 0.2554, 0.1409, 0.2495], ["S", "4e", 0.4054, 0.1372, 0.5843], ["S", "4e", 0.4143, 0.6184, 0.5713]], "relaxed_in": "r²SCAN", "starting_structure": "a calculated one from the Materials Project"}, "ground_state": {"method": "r²SCAN", "program": "dft", "energy_above_hull_meV_per_atom": 18, "magnetic_order": "none"}, "notes_on_the_results": {"notes": ["The cheapest pair is S4–Si2 (2.14 Å), whose exchange takes 4.82 eV.", "The exchanged Si ends 1.4 Å and the exchanged S ends 1.1 Å from the site that it was given, so the energy is that of what the swap turns into, and not of a plain pair of antisites. The distances that shorten by 0.4 Å or more, to under 3.6 Å, are 1 S–Si from 3.64 to 2.22 Å, 1 S–Si from 3.49 to 3.03 Å, 1 S–Si from 3.72 to 3.10 Å, 1 Si–Si from 4.47 to 3.44 Å, 1 S–S from 4.03 to 3.38 Å and 1 S–S from 4.36 to 3.39 Å. In all, 1 S and 1 Si move by 1.1 to 1.4 Å.", "The crystal's gap in r²SCAN is 3.18 eV, and the swap leaves 2.0 electrons in it, about 1.2 eV above the valence band, and 2.0 empty states in it, about 2.6 eV above the valence band.", "A learned potential (PET-OMat) gave DFT its first guesses, and found no other low minimum by pushing the atoms around this pair, leaving aside any in which it goes back. Also relaxed: S2–Si3 (2.14 Å), 0.05 eV higher; S3–Si1 (2.13 Å), 0.52 eV higher; S1–Si1 (2.14 Å), 0.66 eV higher. Further pairs were relaxed only with that potential, which puts S6–Si3 (2.14 Å), S2–Si1 (2.14 Å), S3–Si2 (2.13 Å) and 24 more higher, though it can misrank them. The relaxation kept any symmetry that the pair has, which may be all that stops its atoms from going back.", "The remaining notes are on the crystal's structure and ground state.", "The crystal lies 18 meV per atom above another structure of this formula, one built by analogy with a form of GeS₂, in space group P2_1/c too, whose strongest bonds, judged by their lengths, form layers.", "Another structure of this formula, a measured one (COD 1010272) in space group Ibam, whose strongest bonds, judged by their lengths, form chains, lies 16 meV per atom below the crystal."]}, "run_times": {"this_property": ["The learned potential PET-OMat, relaxations of a supercell with an antisite pair (72 atoms, 31 defect positions): 5.2 min on 16 vCPUs (AMD EPYC).", "r²SCAN relaxation in a fixed cell, 5 runs (72 atoms, 4 k-points): from 20 s (6 steps) to 33 s (9 steps) on 16 vCPUs (AMD EPYC), summing to 2.2 min.", "r²SCAN single point, 11 runs: from 10 s (36 atoms, 24 k-points) to 32 s (72 atoms, 12 k-points) on 16 vCPUs (AMD EPYC), summing to 4.4 min.", "r²SCAN single point (36 atoms, 8 k-points): 14 s on 4 vCPUs (AMD EPYC).", "Together these used 3.1 vCPU-hours.", "Its runs, timed or not, include those on the perfect crystal."]}}